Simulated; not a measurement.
{"formula": "Rb4YPu3O12", "space_group": "Immm", "property": "orbital make-up of the electronic states", "method": {"name": "r²SCAN+U (U = 1 eV on Pu), with Löwdin's projections of the states", "program": "dft", "known_error": "We haven't tested it with a U on an f shell, and without a U another choice of orbitals often changes a share by 10 to 60% of itself, and typically moves a centre by 0.1 eV, or by 0.3 for an early metal's d and 0.7 for a metal's p."}, "notes": ["The DFT code projects the states on free atoms' orbitals, made orthogonal by Löwdin's method, and our own script averages over energy, so counts and shares are approximate.", "A shell's centre is the mean energy of the middle 80% of its filled states, over all its element's atoms, and its marks are the means around their 10% and 90% points. Its count includes its share of the bonds, so a formally empty shell has one too.", "What a shell has below the lowest energy that is counted, as in the 2s bands of N, O and F, is left out, so its count can be short.", "Energies are from the valence-band top, and states are counted down to −12 eV, or −17 for Rb 4p. A shell may have gaps between its marks, so its centre is a mean and needn't be a level. Weight in a distant band can pull a mark far out, and the centre too.", "The U lowers the filled states of the shell that it acts on and raises the empty ones, so these figures depend on its size.", "In reality the 5f states of Pu are much changed by spin–orbit coupling and by correlation, which are left out, so their figures are only a rough guide.", "The shares of the highest filled and the lowest empty state are means over any states that are degenerate with them. Those within 0.3 eV can differ, since a flatter band nearby can outweigh that state.", "The rest of the states lies in shells that aren't named, such as most elements' outer s, or in no orbital, as between the atoms. Most metals' empty p shells aren't projected on, so their neighbours' counts and shares take in part of that weight.", "The d shells of Y and Pu are wide enough to take in part of the neighbours' states, so their weight in the filled states can be too high.", "These states are calculated without spin–orbit coupling, which would split Rb 4p.", "The remaining notes are on the crystal's structure and ground state.", "With spin–orbit coupling a gap in r²SCAN+U is usually too narrow, so it needn't be nearer the real one than the gap without.", "r²SCAN+U can choose the wrong magnetic order, or give one to a crystal that really has none.", "With a U, an order of the f orbitals can distort a crystal far more than it really does."], "caution": "The crystal's structure or ground state is in some doubt; see the notes after the results.", "values": {"filled_shells": {"Rb 4p": {"electrons_per_atom": 5.9, "centre_eV": -9.24, "lower_mark_eV": -9.4, "upper_mark_eV": -8.7}, "Y 4d": {"electrons_per_atom": 1.2, "centre_eV": -2.93, "lower_mark_eV": -5.3, "upper_mark_eV": -1.3}, "Pu 6d": {"electrons_per_atom": 1.6, "centre_eV": -3.33, "lower_mark_eV": -6.2, "upper_mark_eV": -2.2}, "Pu 5f": {"electrons_per_atom": 4.7, "centre_eV": -1.88, "lower_mark_eV": -3.2, "upper_mark_eV": -0.2}, "O 2p": {"electrons_per_atom": 4.7, "centre_eV": -2.36, "lower_mark_eV": -3.9, "upper_mark_eV": -0.9}}, "shares_within_0.3_eV_of_the_valence_band_top_percent": {"Pu 5f": 51, "O 2p": 44, "Pu 6d": 1, "Y 4d": 1, "the rest": 4}, "shares_within_0.3_eV_of_the_conduction_band_bottom_percent": {"Pu 5f": 78, "O 2p": 18, "Y 4d": 1, "Pu 6d": 1, "the rest": 3}, "shares_of_the_highest_filled_state_percent": {"Pu 5f": 49, "O 2p": 47, "Pu 6d": 1, "the rest": 3}, "shares_of_the_lowest_empty_state_percent": {"Pu 5f": 82, "O 2p": 13, "Y 4d": 2, "Pu 6d": 1, "the rest": 2}}, "structure": {"cell": {"a": 8.601, "b": 8.604, "c": 8.611}, "sites": [["Rb", "8k", 0.25, 0.25, 0.25], ["Y", "2a", 0, 0, 0], ["Pu", "2b", 0, 0.5, 0.5], ["Pu", "2c", 0.5, 0.5, 0], ["Pu", "2d", 0.5, 0, 0.5], ["O", "4e", 0.2639, 0, 0], ["O", "4f", 0.2632, 0.5, 0], ["O", "4g", 0, 0.2669, 0], ["O", "4h", 0, 0.2552, 0.5], ["O", "4i", 0, 0, 0.2676], ["O", "4j", 0.5, 0, 0.2709]], "relaxed_in": "r²SCAN+U (U = 1 eV on Pu)", "starting_structure": "a calculated one from the Alexandria database"}, "ground_state": {"method": "r²SCAN+U", "program": "dft", "energy_above_hull_meV_per_atom": 45, "magnetic_order": "antiferromagnetic"}, "notes_on_the_results": {"notes": ["The highest energy at which Rb 4p holds most of the states is −9.05 eV, and the next band begins 4.20 eV above that.", "The remaining notes are on the crystal's structure and ground state.", "The crystal's relaxation began in space group Im-3m with 20 atoms in the primitive cell, and didn't keep that symmetry.", "The ground state's moments on plutonium are the spins alone, without the orbital moments that spin–orbit coupling brings. The real moments on plutonium, and their order, may be quite different, or they may vanish.", "The electrons with a U may settle in several states, and this is the lowest that a search found in this cell.", "The ground state's band edges weren't searched for again with spin–orbit coupling, so its gap with that may be too wide."]}, "run_times": {"this_property": ["r²SCAN+U single point with density of states (40 atoms, 48 k-points, 320-point k-mesh for the density of states, spin-polarised): 25 min on 16 vCPUs (Intel Xeon)."]}}